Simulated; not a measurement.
{"formula": "Ca2AuSn", "space_group": "P4/mmm", "property": "Mössbauer parameters", "of": {"nucleus": "119Sn"}, "method": {"name": "r²SCAN", "program": "dft", "known_error": "In our tests its isomer shifts missed 27 measured ones by 0.12 mm/s on average, and its splittings were typically a quarter off, and too large for tin(II)."}, "notes": ["The parameters are for atoms at rest. Velocities are for the γ ray of 23.87 keV. The splitting has the sign of eQVzz, for the excited level's tabulated quadrupole moment Q of −132 mb (Stone, IAEA, INDC(NDS)-0833, 2021).", "The isomer shift is against CaSnO₃ or SnO₂, from the density at the nucleus by a straight line that is fitted to the measured shifts of 27 sites. How well it ranks similar crystals hasn't been tested.", "Spin–orbit coupling is left out, which can move the gradients at and beside Au and Sn. In our tests it moved some heavy elements' by next to nothing, and Bi's in Bi₂Se₃ by over half."], "caution": "The crystal's structure or ground state is in some doubt; see the notes after the results.", "values": {"sites": {"Sn": {"isomer_shift_mm_per_s": 2.22, "quadrupole_splitting_mm_per_s": 1.71, "Vzz_1e21_V_per_m2": -20.6, "asymmetry": 0, "Vzz_axis": "along c"}}}, "structure": {"cell": {"a": 3.586, "c": 8.003}, "sites": [["Ca", "2g", 0, 0, 0.2268], ["Au", "1c", 0.5, 0.5, 0], ["Sn", "1d", 0.5, 0.5, 0.5]], "relaxed_in": "r²SCAN", "starting_structure": "a calculated one from the Alexandria database"}, "ground_state": {"method": "r²SCAN", "program": "dft", "energy_above_hull_meV_per_atom": 34, "magnetic_order": "none"}, "notes_on_the_results": {"notes": ["By Löwdin's projections, Sn's valence shell holds 1.52 s and 3.07 p electrons, of which the p orbital along the axis of Vzz holds 1.25 electrons, and the two across it 0.91 each on average. These counts move charge from anions to cations, so they compare only between sites with like neighbours, and to about 0.03 electron. In our tests such counts followed large changes of a gradient, but not always those of about 10%. In a few test crystals an s electron was worth about +3.6 mm/s of shift, and a p electron −0.4.", "The remaining notes are on the crystal's structure and ground state.", "Learned potentials relaxed some other structures of this formula and put them higher, and DFT didn't calculate them, so one may still be lower."]}, "run_times": {"this_property": ["r²SCAN single point with electric field gradients (4 atoms, 9,680 k-points): 18 s on 16 vCPUs (AMD EPYC).", "r²SCAN single point with electric field gradients (4 atoms, 3,584 k-points): 22 s on 4 vCPUs (AMD EPYC).", "r²SCAN single point (4 atoms, 1,944 k-points): 23 s on 4 vCPUs (AMD EPYC).", "Together these used 7.8 vCPU-minutes."]}}